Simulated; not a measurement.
{"material": "amorphous Al₂O₃ on Ge₇Sn", "family": "amorphous insulators on silicon, germanium and other cubic channels", "design": {"channel": "Ge7Sn", "host": "Al", "guest": null, "share": 0.5, "nitrogen": 0}, "what": "one periodic stack of amorphous Al₂O₃ and Ge₇Sn(001), with two interfaces", "formula": "Al64Sn12Ge76O112", "method": "A stack is periodic, with two abrupt interfaces on Ge₇Sn(001), and has no native oxide, interlayer, hydrogen or fixed charge. The insulator has just enough extra anions to take the electrons of the faces' cut bonds. The channel is an unstrained, ordered cell of eight atoms, and not a random alloy. The insulator was melted and quenched between the faces by the learned potential PET-MAD, with every mass set to 25 u, under restraints that keep the channel whole, its back bonds free of anions, the anions apart and the film unpolarised. Then r²SCAN relaxed it for up to about eight steps at one k-point, with the channel's inner planes held, and lined up the two sides by the potentials at their atoms. The insulator's edges are medians over 6 cells of the glass alone, which PET-MAD quenched and r²SCAN relaxed. They are from PBE0 with 1/ε∞ of exact exchange, in one snapshot of PET-MAD's zero-point and 300 K vibrations. The channel's edges are HSE06's at r²SCAN's lattice, with the valence edge raised as spin–orbit coupling raises r²SCAN's. The code is our DFT code, but for the channel's lattice and spin–orbit shift and the glass's ε∞, which are VASP's.", "check_against_measurements": {"summary": "This method failed its check, against internal photoemission from one group on 12 channels and photoemission from seven groups on silicon. Between channels, a change in the insulator's conduction edge over the channel's valence edge was 0.68 eV off (root mean square), where 0.5 was allowed and predicting no change gives 0.70. A change of insulator was 0.69 eV off for electrons, against 0.64, and 0.87 for holes, against 0.92. Without silica, both were about twice as far off as predicting no change. Against internal photoemission, the conduction edges of insulators other than silica lay 0.5 eV too low on silicon, on average, and 0.5 eV too high on germanium. Barriers for holes were 0.7 eV too high on average, and Al₂O₃'s and HfO₂'s on silicon 0.9 to 2.3 eV too high. Nine of the alloy channels weren't compared, SiGe among them. The channel's gap, which the barrier for electrons subtracts, is unchecked, as are the density, the permittivity and the bonds.", "properties": {}}, "caveats": ["The potential feels no long-range field, and it sets where the ions near the interface end up, and so the interface's dipole. Melting eight pairs again in r²SCAN moved their mean barriers by up to 0.7 eV, and the standard errors leave that out.", "A stack has a gap if r²SCAN gives it over 0.3 eV at its one k-point. The others are averaged in, and the mean is unsound if they are the majority.", "By our own rule, a cell is partly crystallised if its cations' strongest Bragg peak is over half a perfect crystal's. Glassy ones have 0.15 to 0.4 of it, and some lie between.", "The hybrid's gaps of these glasses can miss those of real films by about 2 eV either way. Silica's is 9.9 eV against a measured 8.9 (Afanas'ev and Stesmans, 2000)."], "caution": "Some of these results are doubtful; see the notes after them.", "against_photoemission": "In this design's mean, the insulator's conduction edge over the channel's valence edge is 0.32 eV above one group's measured value, and the barrier for holes is 0.88 eV above what follows from that group's gap of the insulator.", "this_stack": {"electron_barrier_ev": 2.646, "hole_barrier_ev": 4.584, "r2scan_gap_at_one_k_point_ev": 0.36}, "mean_of_all_stacks": {"electron_barrier_ev": 3.149, "hole_barrier_ev": 4.082, "percent_with_a_gap": 90.0}, "partly_crystallised": false, "strongest_bragg_peak_of_the_cations": 0.157, "mean_atom_of_the_channel_faces": {"bonds_to_insulator_anions": 2.062, "bonds_to_insulator_cations": 0.062, "bonds_along_the_face": 0.0, "share_with_under_four_bonds": 0.0}, "largest_force_left_ev_angstrom": 0.102, "quench_ps": 13.8, "structure_from_learned_potential": {"lattice_angstrom": [[11.592, 0.0, 0.0], [0.0, 11.592, 0.0], [0.0, 0.0, 32.922]], "sites_fractional": [["Ge", 0.0186, 0.0332, 0.4478], ["Ge", 0.2486, 0.2119, 0.4453], ["Ge", 0.0015, 0.4606, 0.4408], ["Ge", 0.1913, 0.7816, 0.4488], ["Ge", 0.526, 0.9125, 0.4525], ["Ge", 0.7814, 0.263, 0.4537], ["Ge", 0.4993, 0.5005, 0.4302], ["Ge", 0.7295, 0.6759, 0.4416], ["Ge", 0.1443, 0.3567, 0.3989], ["Sn", 0.3977, 0.0828, 0.4062], ["Ge", 0.1106, 0.8952, 0.3948], ["Sn", 0.3501, 0.6499, 0.403], ["Ge", 0.6262, 0.3551, 0.3989], ["Sn", 0.8669, 0.1216, 0.3981], ["Ge", 0.6379, 0.8397, 0.3964], ["Sn", 0.893, 0.6031, 0.3924], ["Ge", 0.0042, 0.2521, 0.3535], ["Ge", 0.2509, 0.9997, 0.3529], ["Ge", 0.0024, 0.7588, 0.3518], ["Ge", 0.2474, 0.4984, 0.3547], ["Ge", 0.4974, 0.2374, 0.3554], ["Ge", 0.7421, 0.9867, 0.3534], ["Ge", 0.4956, 0.7477, 0.3518], ["Ge", 0.7406, 0.4863, 0.3519], ["Ge", 0.125, 0.125, 0.3095], ["Ge", 0.375, 0.375, 0.3095], ["Ge", 0.125, 0.625, 0.3095], ["Ge", 0.375, 0.875, 0.3095], ["Ge", 0.625, 0.125, 0.3095], ["Ge", 0.875, 0.375, 0.3095], ["Ge", 0.625, 0.625, 0.3095], ["Ge", 0.875, 0.875, 0.3095], ["Ge", 0.0041, 0.9959, 0.267], ["Ge", 0.2459, 0.2541, 0.267], ["Ge", 0.0041, 0.4959, 0.267], ["Ge", 0.2459, 0.7541, 0.267], ["Ge", 0.5041, 0.9959, 0.267], ["Ge", 0.7459, 0.2541, 0.267], ["Ge", 0.5041, 0.4959, 0.267], ["Ge", 0.7459, 0.7541, 0.267], ["Ge", 0.125, 0.375, 0.2215], ["Sn", 0.375, 0.125, 0.2215], ["Ge", 0.125, 0.875, 0.2215], ["Sn", 0.375, 0.625, 0.2215], ["Ge", 0.625, 0.375, 0.2215], ["Sn", 0.875, 0.125, 0.2215], ["Ge", 0.625, 0.875, 0.2215], ["Sn", 0.875, 0.625, 0.2215], ["Ge", 0.0041, 0.2541, 0.1761], ["Ge", 0.2459, 0.9959, 0.1761], ["Ge", 0.0041, 0.7541, 0.1761], ["Ge", 0.2459, 0.4959, 0.1761], ["Ge", 0.5041, 0.2541, 0.1761], ["Ge", 0.7459, 0.9959, 0.1761], ["Ge", 0.5041, 0.7541, 0.1761], ["Ge", 0.7459, 0.4959, 0.1761], ["Ge", 0.125, 0.125, 0.1335], ["Ge", 0.375, 0.375, 0.1335], ["Ge", 0.125, 0.625, 0.1335], ["Ge", 0.375, 0.875, 0.1335], ["Ge", 0.625, 0.125, 0.1335], ["Ge", 0.875, 0.375, 0.1335], ["Ge", 0.625, 0.625, 0.1335], ["Ge", 0.875, 0.875, 0.1335], ["Ge", 0.0132, 0.9964, 0.0922], ["Ge", 0.2461, 0.2591, 0.0882], ["Ge", 0.0115, 0.4963, 0.0888], ["Ge", 0.2474, 0.7557, 0.0869], ["Ge", 0.5054, 0.0019, 0.0898], ["Ge", 0.7405, 0.2605, 0.09], ["Ge", 0.4997, 0.5029, 0.0884], ["Ge", 0.7421, 0.7566, 0.0933], ["Ge", 0.1398, 0.3893, 0.0396], ["Sn", 0.3893, 0.1431, 0.0428], ["Ge", 0.1437, 0.9007, 0.0424], ["Sn", 0.3879, 0.6417, 0.0377], ["Ge", 0.623, 0.3849, 0.0427], ["Sn", 0.8946, 0.143, 0.0522], ["Ge", 0.6381, 0.8864, 0.0477], ["Sn", 0.8804, 0.6391, 0.0488], ["Ge", 0.0002, 0.2733, 0.0004], ["Ge", 0.3037, 0.9913, 0.9935], ["Ge", 0.9747, 0.8139, 0.0098], ["Ge", 0.2741, 0.501, 0.9877], ["Ge", 0.4847, 0.2978, 0.992], ["Ge", 0.7744, 0.0098, 0.0077], ["Ge", 0.5269, 0.7843, 0.9956], ["Ge", 0.7403, 0.5226, 0.0019], ["O", 0.2649, 0.8745, 0.482], ["O", 0.3059, 0.2509, 0.4924], ["O", 0.4905, 0.5128, 0.6864], ["O", 0.439, 0.0337, 0.7111], ["O", 0.9785, 0.9543, 0.6721], ["Al", 0.2348, 0.6913, 0.9108], ["O", 0.155, 0.361, 0.9057], ["O", 0.3566, 0.8148, 0.7044], ["O", 0.5466, 0.4239, 0.6088], ["Al", 0.9785, 0.4965, 0.7338], ["O", 0.8061, 0.7032, 0.4893], ["Al", 0.4416, 0.9749, 0.5813], ["O", 0.9882, 0.5323, 0.9174], ["O", 0.5528, 0.8499, 0.8575], ["Al", 0.787, 0.3075, 0.8591], ["O", 0.0405, 0.4736, 0.6801], ["O", 0.3881, 0.2242, 0.8861], ["O", 0.7648, 0.4362, 0.5354], ["Al", 0.031, 0.6994, 0.5883], ["Al", 0.663, 0.9861, 0.5301], ["Al", 0.8303, 0.3177, 0.56], ["Al", 0.5455, 0.7524, 0.8118], ["O", 0.6235, 0.6414, 0.8933], ["O", 0.7846, 0.4715, 0.8592], ["Al", 0.7251, 0.5627, 0.7729], ["Al", 0.6572, 0.2093, 0.6958], ["O", 0.3398, 0.7911, 0.9067], ["Al", 0.4257, 0.1803, 0.7342], ["O", 0.3923, 0.7361, 0.8262], ["O", 0.66, 0.8398, 0.5473], ["Al", 0.0287, 0.8063, 0.8617], ["O", 0.0431, 0.1919, 0.9587], ["Al", 0.0502, 0.2358, 0.9085], ["O", 0.1933, 0.7722, 0.5596], ["Al", 0.4779, 0.3756, 0.6571], ["Al", 0.1197, 0.5003, 0.8899], ["O", 0.9921, 0.8378, 0.6082], ["O", 0.8523, 0.4033, 0.6088], ["O", 0.004, 0.5186, 0.4898], ["O", 0.5455, 0.8254, 0.7661], ["O", 0.6138, 0.0056, 0.4819], ["O", 0.1327, 0.8852, 0.74], ["Al", 0.2474, 0.6927, 0.8211], ["Al", 0.0645, 0.6229, 0.6663], ["Al", 0.7005, 0.391, 0.6225], ["Al", 0.9946, 0.9501, 0.7248], ["O", 0.3568, 0.9957, 0.8593], ["O", 0.0886, 0.3746, 0.602], ["O", 0.0473, 0.259, 0.7898], ["O", 0.1513, 0.614, 0.6089], ["O", 0.6313, 0.6185, 0.8114], ["Al", 0.3284, 0.3164, 0.7851], ["O", 0.6269, 0.6293, 0.5375], ["Al", 0.6545, 0.1203, 0.9267], ["O", 0.6739, 0.2268, 0.886], ["O", 0.7928, 0.1955, 0.7177], ["Al", 0.8764, 0.886, 0.6409], ["O", 0.5489, 0.2544, 0.945], ["Al", 0.2491, 0.0658, 0.6056], ["O", 0.5724, 0.2106, 0.7383], ["Al", 0.4737, 0.1034, 0.6631], ["O", 0.298, 0.0111, 0.5583], ["O", 0.8733, 0.5408, 0.783], ["Al", 0.1891, 0.9148, 0.7875], ["Al", 0.2753, 0.8776, 0.5341], ["Al", 0.8841, 0.4271, 0.9315], ["O", 0.1091, 0.4788, 0.7637], ["O", 0.7055, 0.1087, 0.9762], ["O", 0.6329, 0.5545, 0.4613], ["O", 0.7166, 0.2505, 0.5928], ["O", 0.4229, 0.8455, 0.551], ["O", 0.7377, 0.7229, 0.5997], ["O", 0.5242, 0.0362, 0.9147], ["O", 0.4273, 0.2425, 0.6792], ["O", 0.3424, 0.9358, 0.7807], ["O", 0.3994, 0.0737, 0.6203], ["O", 0.2163, 0.6033, 0.8635], ["O", 0.8273, 0.2344, 0.5056], ["Al", 0.3749, 0.8311, 0.6506], ["Al", 0.2113, 0.7597, 0.7171], ["O", 0.0203, 0.6978, 0.9797], ["O", 0.8822, 0.9203, 0.9769], ["Al", 0.0986, 0.3845, 0.8067], ["O", 0.6007, 0.8085, 0.9466], ["O", 0.5109, 0.7782, 0.4794], ["O", 0.2864, 0.0524, 0.9455], ["O", 0.913, 0.3581, 0.7318], ["O", 0.2406, 0.5966, 0.699], ["Al", 0.9006, 0.1135, 0.5286], ["O", 0.3851, 0.4542, 0.4618], ["O", 0.2221, 0.216, 0.6051], ["Al", 0.3562, 0.5654, 0.6659], ["O", 0.2406, 0.3456, 0.8272], ["O", 0.1825, 0.0618, 0.7992], ["Al", 0.8562, 0.901, 0.9207], ["Al", 0.3786, 0.0767, 0.9056], ["O", 0.1552, 0.8197, 0.8276], ["Al", 0.1003, 0.9071, 0.6396], ["O", 0.6227, 0.1189, 0.6534], ["Al", 0.6957, 0.1001, 0.6016], ["O", 0.9541, 0.2091, 0.5669], ["Al", 0.3993, 0.8461, 0.864], ["O", 0.9025, 0.3766, 0.9812], ["O", 0.7311, 0.9808, 0.9093], ["Al", 0.2787, 0.6723, 0.5866], ["Al", 0.4388, 0.8988, 0.7408], ["O", 0.9675, 0.6419, 0.7151], ["O", 0.5441, 0.4181, 0.8646], ["O", 0.1223, 0.1382, 0.4616], ["O", 0.8882, 0.8638, 0.7446], ["Al", 0.9726, 0.679, 0.9302], ["O", 0.6861, 0.4334, 0.7467], ["O", 0.2328, 0.6813, 0.7677], ["O", 0.72, 0.6421, 0.7277], ["Al", 0.6003, 0.9042, 0.905], ["Al", 0.5301, 0.2964, 0.8925], ["O", 0.8719, 0.3783, 0.4392], ["O", 0.5195, 0.4191, 0.5244], ["O", 0.4099, 0.1849, 0.7946], ["O", 0.3531, 0.4489, 0.7637], ["Al", 0.5095, 0.7321, 0.5309], ["O", 0.034, 0.4659, 0.8443], ["O", 0.7209, 0.532, 0.6536], ["O", 0.7817, 0.0516, 0.5527], ["O", 0.7889, 0.2796, 0.8085], ["O", 0.5086, 0.872, 0.6251], ["Al", 0.6515, 0.8514, 0.604], ["Al", 0.8459, 0.7372, 0.7213], ["Al", 0.6943, 0.6721, 0.937], ["O", 0.8326, 0.7457, 0.9275], ["O", 0.0969, 0.0503, 0.6139], ["Al", 0.0605, 0.2039, 0.6082], ["O", 0.0627, 0.7443, 0.4737], ["O", 0.1237, 0.7681, 0.6722], ["O", 0.4062, 0.8818, 0.9863], ["O", 0.6468, 0.644, 0.9887], ["O", 0.3345, 0.4358, 0.6374], ["O", 0.0936, 0.7468, 0.9069], ["O", 0.9609, 0.0108, 0.4967], ["Al", 0.4584, 0.4793, 0.5697], ["Al", 0.335, 0.0631, 0.8119], ["Al", 0.8051, 0.6471, 0.6388], ["O", 0.9498, 0.6192, 0.6283], ["Al", 0.6457, 0.5054, 0.6995], ["O", 0.2567, 0.9163, 0.634], ["Al", 0.9083, 0.551, 0.8356], ["O", 0.3253, 0.4054, 0.5576], ["Al", 0.2392, 0.3651, 0.6005], ["Al", 0.7617, 0.7104, 0.5447], ["O", 0.2651, 0.2267, 0.7443], ["Al", 0.9406, 0.2214, 0.7059], ["Al", 0.648, 0.4949, 0.5129], ["O", 0.6379, 0.3474, 0.6718], ["Al", 0.2428, 0.5361, 0.7487], ["O", 0.7523, 0.9563, 0.6218], ["O", 0.7667, 0.5177, 0.9467], ["Al", 0.6373, 0.5329, 0.8597], ["O", 0.0257, 0.1059, 0.7297], ["O", 0.9251, 0.6868, 0.5489], ["O", 0.379, 0.395, 0.9711], ["O", 0.5771, 0.0367, 0.5714], ["Al", 0.9608, 0.6605, 0.4974], ["O", 0.8148, 0.7724, 0.6698], ["O", 0.4074, 0.6226, 0.5585], ["O", 0.9831, 0.2491, 0.6554], ["O", 0.2241, 0.564, 0.9402], ["Al", 0.9816, 0.4029, 0.6375], ["Al", 0.131, 0.1651, 0.7639], ["O", 0.1472, 0.1606, 0.8782], ["Al", 0.2444, 0.2725, 0.8749], ["O", 0.9564, 0.9194, 0.8836], ["Al", 0.3775, 0.3735, 0.5062], ["Al", 0.7812, 0.311, 0.7583], ["O", 0.3596, 0.6872, 0.6337], ["O", 0.9425, 0.6896, 0.849], ["O", 0.9063, 0.3037, 0.8972]]}, "structure_after_r2scan": {"lattice_angstrom": [[11.592, 0.0, 0.0], [0.0, 11.592, 0.0], [0.0, 0.0, 32.922]], "sites_fractional": [["Ge", 0.019, 0.0261, 0.4459], ["Ge", 0.246, 0.2047, 0.4441], ["Ge", 0.9988, 0.4546, 0.4403], ["Ge", 0.1923, 0.7714, 0.4469], ["Ge", 0.5225, 0.908, 0.4505], ["Ge", 0.7793, 0.2641, 0.4508], ["Ge", 0.4953, 0.4976, 0.43], ["Ge", 0.7301, 0.6678, 0.4397], ["Ge", 0.1439, 0.3506, 0.3991], ["Sn", 0.3943, 0.0769, 0.4057], ["Ge", 0.1139, 0.8896, 0.3948], ["Sn", 0.35, 0.6445, 0.4022], ["Ge", 0.6209, 0.3531, 0.3997], ["Sn", 0.8677, 0.1187, 0.3991], ["Ge", 0.6368, 0.8339, 0.396], ["Sn", 0.8956, 0.5985, 0.3921], ["Ge", 0.002, 0.2501, 0.3533], ["Ge", 0.249, 0.9966, 0.3518], ["Ge", 0.0011, 0.7577, 0.3514], ["Ge", 0.2444, 0.4947, 0.3542], ["Ge", 0.4969, 0.2341, 0.3552], ["Ge", 0.7418, 0.9859, 0.3532], ["Ge", 0.4933, 0.7467, 0.3511], ["Ge", 0.739, 0.4847, 0.3521], ["Ge", 0.125, 0.125, 0.3095], ["Ge", 0.375, 0.375, 0.3095], ["Ge", 0.125, 0.625, 0.3095], ["Ge", 0.375, 0.875, 0.3095], ["Ge", 0.625, 0.125, 0.3095], ["Ge", 0.875, 0.375, 0.3095], ["Ge", 0.625, 0.625, 0.3095], ["Ge", 0.875, 0.875, 0.3095], ["Ge", 0.0041, 0.9959, 0.267], ["Ge", 0.2459, 0.2541, 0.267], ["Ge", 0.0041, 0.4959, 0.267], ["Ge", 0.2459, 0.7541, 0.267], ["Ge", 0.5041, 0.9959, 0.267], ["Ge", 0.7459, 0.2541, 0.267], ["Ge", 0.5041, 0.4959, 0.267], ["Ge", 0.7459, 0.7541, 0.267], ["Ge", 0.125, 0.375, 0.2215], ["Sn", 0.375, 0.125, 0.2215], ["Ge", 0.125, 0.875, 0.2215], ["Sn", 0.375, 0.625, 0.2215], ["Ge", 0.625, 0.375, 0.2215], ["Sn", 0.875, 0.125, 0.2215], ["Ge", 0.625, 0.875, 0.2215], ["Sn", 0.875, 0.625, 0.2215], ["Ge", 0.0041, 0.2541, 0.1761], ["Ge", 0.2459, 0.9959, 0.1761], ["Ge", 0.0041, 0.7541, 0.1761], ["Ge", 0.2459, 0.4959, 0.1761], ["Ge", 0.5041, 0.2541, 0.1761], ["Ge", 0.7459, 0.9959, 0.1761], ["Ge", 0.5041, 0.7541, 0.1761], ["Ge", 0.7459, 0.4959, 0.1761], ["Ge", 0.125, 0.125, 0.1335], ["Ge", 0.375, 0.375, 0.1335], ["Ge", 0.125, 0.625, 0.1335], ["Ge", 0.375, 0.875, 0.1335], ["Ge", 0.625, 0.125, 0.1335], ["Ge", 0.875, 0.375, 0.1335], ["Ge", 0.625, 0.625, 0.1335], ["Ge", 0.875, 0.875, 0.1335], ["Ge", 0.0125, 0.9973, 0.0922], ["Ge", 0.2458, 0.2583, 0.0887], ["Ge", 0.0102, 0.497, 0.0892], ["Ge", 0.2458, 0.7557, 0.0871], ["Ge", 0.5053, 0.002, 0.09], ["Ge", 0.7409, 0.2585, 0.0906], ["Ge", 0.4993, 0.5025, 0.0885], ["Ge", 0.7415, 0.7556, 0.0936], ["Ge", 0.1381, 0.3877, 0.0405], ["Sn", 0.3851, 0.1391, 0.0425], ["Ge", 0.139, 0.8972, 0.0418], ["Sn", 0.3865, 0.6412, 0.0379], ["Ge", 0.6225, 0.3817, 0.0432], ["Sn", 0.8921, 0.1408, 0.0515], ["Ge", 0.6367, 0.885, 0.0477], ["Sn", 0.8747, 0.6342, 0.0491], ["Ge", 0.9998, 0.2724, 0.0016], ["Ge", 0.298, 0.9883, 0.9939], ["Ge", 0.9702, 0.8063, 0.0103], ["Ge", 0.2738, 0.4972, 0.9907], ["Ge", 0.4828, 0.293, 0.9936], ["Ge", 0.7727, 0.007, 0.0078], ["Ge", 0.523, 0.7848, 0.9966], ["Ge", 0.7346, 0.5215, 0.0029], ["O", 0.2596, 0.8643, 0.4817], ["O", 0.3064, 0.2437, 0.4908], ["O", 0.4862, 0.5025, 0.6855], ["O", 0.4333, 0.0242, 0.7106], ["O", 0.9723, 0.9437, 0.6717], ["Al", 0.2293, 0.681, 0.9123], ["O", 0.1482, 0.3596, 0.9046], ["O", 0.3506, 0.8061, 0.7044], ["O", 0.5416, 0.4123, 0.6079], ["Al", 0.9764, 0.4884, 0.7307], ["O", 0.8028, 0.6971, 0.4882], ["Al", 0.435, 0.9635, 0.5808], ["O", 0.9801, 0.5259, 0.917], ["O", 0.5449, 0.845, 0.8578], ["Al", 0.7809, 0.3028, 0.8592], ["O", 0.0392, 0.4656, 0.678], ["O", 0.3812, 0.2201, 0.8862], ["O", 0.7598, 0.4294, 0.5359], ["Al", 0.0298, 0.6935, 0.5861], ["Al", 0.6566, 0.979, 0.5291], ["Al", 0.8245, 0.3086, 0.5591], ["Al", 0.5384, 0.7466, 0.8124], ["O", 0.619, 0.637, 0.8931], ["O", 0.7761, 0.4658, 0.8587], ["Al", 0.7163, 0.556, 0.7719], ["Al", 0.6525, 0.1998, 0.6956], ["O", 0.3314, 0.7838, 0.9073], ["Al", 0.4193, 0.1708, 0.7333], ["O", 0.3855, 0.7293, 0.827], ["O", 0.6551, 0.8326, 0.5459], ["Al", 0.0225, 0.798, 0.8619], ["O", 0.0413, 0.1922, 0.9592], ["Al", 0.0444, 0.2331, 0.9089], ["O", 0.1857, 0.7589, 0.5589], ["Al", 0.4736, 0.3654, 0.6563], ["Al", 0.1062, 0.4946, 0.887], ["O", 0.9888, 0.8297, 0.6075], ["O", 0.8477, 0.3923, 0.6086], ["O", 0.0075, 0.5143, 0.489], ["O", 0.5384, 0.8179, 0.7664], ["O", 0.6058, 0.0014, 0.4813], ["O", 0.1254, 0.8746, 0.7401], ["Al", 0.2412, 0.6845, 0.8217], ["Al", 0.0606, 0.6147, 0.6632], ["Al", 0.6958, 0.3811, 0.6217], ["Al", 0.9876, 0.9397, 0.7244], ["O", 0.3495, 0.9898, 0.8597], ["O", 0.0845, 0.3639, 0.6007], ["O", 0.0405, 0.2513, 0.787], ["O", 0.1474, 0.6061, 0.6096], ["O", 0.6234, 0.6117, 0.811], ["Al", 0.3228, 0.3071, 0.7848], ["O", 0.6215, 0.6226, 0.5356], ["Al", 0.6478, 0.1159, 0.9268], ["O", 0.6672, 0.2224, 0.8859], ["O", 0.7882, 0.1883, 0.718], ["Al", 0.8714, 0.8767, 0.6396], ["O", 0.5432, 0.2499, 0.9455], ["Al", 0.2439, 0.0559, 0.6053], ["O", 0.5656, 0.2007, 0.7376], ["Al", 0.4692, 0.0933, 0.6625], ["O", 0.2913, 0.999, 0.5581], ["O", 0.8638, 0.5356, 0.7822], ["Al", 0.1823, 0.9062, 0.7874], ["Al", 0.2682, 0.8663, 0.5337], ["Al", 0.8773, 0.4215, 0.9331], ["O", 0.1039, 0.4708, 0.7621], ["O", 0.7019, 0.1035, 0.9757], ["O", 0.6329, 0.5473, 0.4599], ["O", 0.7113, 0.241, 0.5921], ["O", 0.4157, 0.8331, 0.551], ["O", 0.7328, 0.7134, 0.5979], ["O", 0.5179, 0.0318, 0.9145], ["O", 0.4224, 0.2328, 0.6782], ["O", 0.3353, 0.9278, 0.7806], ["O", 0.3939, 0.0622, 0.62], ["O", 0.2098, 0.5937, 0.8639], ["O", 0.8198, 0.2277, 0.5032], ["Al", 0.3701, 0.821, 0.6504], ["Al", 0.2056, 0.7494, 0.717], ["O", 0.0181, 0.6952, 0.9788], ["O", 0.8776, 0.9147, 0.977], ["Al", 0.0899, 0.3764, 0.8049], ["O", 0.5947, 0.8045, 0.9466], ["O", 0.5037, 0.7746, 0.478], ["O", 0.2801, 0.0501, 0.9459], ["O", 0.9078, 0.3523, 0.7297], ["O", 0.239, 0.5885, 0.6992], ["Al", 0.8939, 0.1064, 0.526], ["O", 0.3808, 0.4548, 0.4625], ["O", 0.218, 0.206, 0.6034], ["Al", 0.3519, 0.555, 0.6655], ["O", 0.2314, 0.3378, 0.826], ["O", 0.1756, 0.0536, 0.7988], ["Al", 0.8499, 0.895, 0.9213], ["Al", 0.3716, 0.0722, 0.9059], ["O", 0.1485, 0.8115, 0.8277], ["Al", 0.0953, 0.898, 0.6397], ["O", 0.6184, 0.1087, 0.6531], ["Al", 0.69, 0.0908, 0.6005], ["O", 0.948, 0.2, 0.5653], ["Al", 0.3915, 0.8398, 0.8649], ["O", 0.9002, 0.3749, 0.9826], ["O", 0.7256, 0.9756, 0.9092], ["Al", 0.2751, 0.6612, 0.5862], ["Al", 0.4321, 0.8905, 0.7407], ["O", 0.9591, 0.6317, 0.7127], ["O", 0.5356, 0.4145, 0.8657], ["O", 0.116, 0.1379, 0.4602], ["O", 0.8805, 0.8532, 0.7436], ["Al", 0.9659, 0.6724, 0.9305], ["O", 0.6806, 0.4251, 0.7459], ["O", 0.2274, 0.6719, 0.7682], ["O", 0.7115, 0.6334, 0.7262], ["Al", 0.5946, 0.9, 0.9049], ["Al", 0.5235, 0.2919, 0.8931], ["O", 0.8578, 0.3916, 0.4418], ["O", 0.517, 0.4104, 0.5232], ["O", 0.4031, 0.176, 0.7945], ["O", 0.3487, 0.4388, 0.7632], ["Al", 0.5032, 0.7234, 0.529], ["O", 0.0235, 0.4583, 0.8421], ["O", 0.7158, 0.5233, 0.6521], ["O", 0.7752, 0.0454, 0.5511], ["O", 0.7858, 0.2761, 0.8084], ["O", 0.5039, 0.8614, 0.6247], ["Al", 0.6461, 0.8416, 0.6027], ["Al", 0.8388, 0.7273, 0.7197], ["Al", 0.687, 0.6676, 0.9374], ["O", 0.8264, 0.7397, 0.9283], ["O", 0.0925, 0.0419, 0.6145], ["Al", 0.0562, 0.1949, 0.6066], ["O", 0.0583, 0.7374, 0.4695], ["O", 0.1186, 0.7588, 0.6722], ["O", 0.4062, 0.8848, 0.9863], ["O", 0.6404, 0.6406, 0.9891], ["O", 0.3294, 0.4256, 0.6369], ["O", 0.0877, 0.7349, 0.9061], ["O", 0.9575, 0.0042, 0.4946], ["Al", 0.4559, 0.4693, 0.5686], ["Al", 0.3284, 0.0548, 0.8119], ["Al", 0.8009, 0.6374, 0.6368], ["O", 0.9451, 0.6119, 0.6258], ["Al", 0.6414, 0.4969, 0.6983], ["O", 0.2512, 0.9051, 0.6336], ["Al", 0.8979, 0.5452, 0.8345], ["O", 0.3223, 0.3959, 0.5568], ["Al", 0.2354, 0.3551, 0.5993], ["Al", 0.7574, 0.7036, 0.5429], ["O", 0.26, 0.2169, 0.7436], ["Al", 0.9359, 0.213, 0.7052], ["Al", 0.6451, 0.4876, 0.5115], ["O", 0.634, 0.3375, 0.6711], ["Al", 0.2395, 0.5277, 0.7485], ["O", 0.7473, 0.9468, 0.6203], ["O", 0.7592, 0.5116, 0.9475], ["Al", 0.6299, 0.5281, 0.8597], ["O", 0.0199, 0.0957, 0.7288], ["O", 0.9228, 0.682, 0.5471], ["O", 0.3769, 0.3908, 0.9736], ["O", 0.5704, 0.0265, 0.5709], ["Al", 0.9588, 0.6553, 0.4956], ["O", 0.809, 0.7627, 0.668], ["O", 0.4023, 0.6122, 0.5576], ["O", 0.9793, 0.2395, 0.6546], ["O", 0.2238, 0.5606, 0.9441], ["Al", 0.978, 0.3927, 0.6362], ["Al", 0.1255, 0.1554, 0.7628], ["O", 0.1401, 0.1581, 0.8781], ["Al", 0.2378, 0.2694, 0.8746], ["O", 0.951, 0.9106, 0.8842], ["Al", 0.374, 0.3674, 0.5053], ["Al", 0.7787, 0.306, 0.758], ["O", 0.3557, 0.6772, 0.6334], ["O", 0.9355, 0.6818, 0.8489], ["O", 0.8993, 0.2998, 0.8979]]}, "definitions": "The barrier for holes is the channel's valence edge less the insulator's, and that for electrons is the insulator's conduction edge less the channel's. By our own rule, the glass's valence edge passes over one filled level for every 20 anions, which in oxides usually puts it 0.2 to 0.7 eV under the highest, and with nitrogen can put it further. Its conduction edge passes over up to as many empty levels that are spread over fewer than ten atoms.", "notes_on_the_results": {"caveats": ["The channel has next to no gap in this calculation, and any that the real one has would lower the barrier for electrons."]}, "run_times": ["r²SCAN and HSE06 on the channel's crystal in our DFT code (8 atoms): 55 s on 16 vCPUs (Intel Xeon).", "melt, quench and vibrations of the glass with PET-MAD, 6 runs (125 atoms): 1,840 to 2,189 s each on 4 vCPUs (Intel Xeon).", "r²SCAN relaxation of the glass in our DFT code, 6 runs (125 atoms): 111 to 282 s each on 16 vCPUs (AMD EPYC, Intel Xeon).", "levels of the glass in our DFT code, once with HSE06 and twice with dielectric-dependent PBE0, 6 runs (125 atoms): 141 to 354 s each on 16 vCPUs (AMD EPYC, Intel Xeon).", "melt and quench of the insulator on the channel with PET-MAD, 10 runs (264 atoms): 916 to 7,910 s each on 16 vCPUs (AMD EPYC, Intel Xeon).", "r²SCAN relaxation of the stack in our DFT code, 10 runs (264 atoms): 167 to 1,078 s each on 16 vCPUs (AMD EPYC, Intel Xeon)."]}